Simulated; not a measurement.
{"step": "CH2C* → CHC* + H*", "face": "RuAl(110)", "about": "Part of a network of reactions for the thermal atomic layer deposition of RuAl on itself. The slab was cut from the crystal at rev-vdW-DF2's lattice (a = 2.993 Å), and is 6.3 Å thick, with its lowest 50% of atoms held and Al and Ru outermost. In rev-vdW-DF2 its surface energy is 42% above that of the lowest face that was tried, (100), at chemical potentials midway between those of the film's equilibria with its two neighbouring solids. In rev-vdW-DF2's tests of this slab with Cl, CO and an adatom, a finer k-mesh than the energies' moved an energy of adsorption by up to 0.007 eV (0.4%), a wider cell (where the site was the same) by 0.01 eV (0.6%), and more held layers by 0.05 eV (2.7%), where the percentages are of those energies' mean size. The clean slab has no moment in rev-vdW-DF2, but r²SCAN+rVV10 has a magnetic state that is 1 meV an atom lower, which isn't used.", "method": "Plane-wave PAW DFT in our DFT code. rev-vdW-DF2 made the structures and vibrations, from starts that learned potentials proposed, and r²SCAN+rVV10, optB88-vdW and RPBE are single points on those structures. optB88-vdW is close kin to rev-vdW-DF2, so their agreement shows little, and RPBE has no dispersion, so it binds large fragments too weakly. A star marks what is adsorbed. Each fragment is alone in its cell on a clean face, where a film that grows is crowded and rough. Energies are electronic, with no zero-point energy unless they say so. The slab is Al32Ru32, with its lowest 32 atoms held, in a cell of 1.01 nm² by 22.5 Å, with a dipole correction. Its k-mesh is 2×2 shifted for structures and 3×3 for energies, which are extrapolated from a Gaussian smearing of 0.2 eV. Each energy had a search for lower electronic states. rev-vdW-DF2's also tested for a magnet, and the other methods have spin only where it found one. Wavenumbers are with the slab held still, so by the reduced mass the stretch of a bond to one of its atoms is too low, by up to about half where that atom is much the lighter. Reactants and products are each at their lowest found, and apart, from runs that aren't among those timed here. Atoms count as bonded within 1.22 times the sum of their covalent radii plus 0.1 Å, and hollows of different stacking aren't told apart.", "search": "The learned potential PET-MAD began 18 scans and 40 guesses with the bonds half made, and refined the lowest, which it also tried at 24 other places. Another learned potential climbed from 32 copies of the lowest tops. DFT tried 4 of the lowest paths, and a lower one may exist. Moves between sites and conformers are taken to be faster than the step. One calculator jumped between all these structures, which is the likely cause of any warning on its trajectory's energy.", "known_errors": ["Against 15 barriers of small molecules on Ru, Rh, Ir and NiAl, derived from measurements (three are those of functionals that match molecular beams, one of them RPBE), the mean absolute error was 0.41 eV (46% of the mean size) in rev-vdW-DF2, 0.50 (55%) in r²SCAN+rVV10, 0.35 (39%) in optB88-vdW and 0.16 (18%) in RPBE. On average rev-vdW-DF2 put the 7 from the gas 0.56 eV (77%) too low, the 5 splittings on the surface 0.29 eV (31%) too low and the 3 recombinations 0.28 eV (22%) too high. In rev-vdW-DF2, 29 differences between them of over 0.2 eV (0.87 on average) were 58% off, and 86% had the right sign. So rev-vdW-DF2 missed our pass mark (0.2 eV and 25%, with differences under 50% off and 85% right in sign). RPBE met it. Trends between faces are barely tested. No measured case had a halogen, a precursor or a large ligand, or was on Mo or a silicide.", "A random 162 steps were searched again on PET-MAD alone, about three times as hard and from another seed. In rev-vdW-DF2 its top was over 0.1 eV lower (about 14% of a typical barrier) in 24, and that much higher in 11. Only 10 of the lower ones were converged saddles that lead to the products, and those were at most 0.5 eV lower.", "As a test of the program alone, VASP made r²SCAN+rVV10 single points on the same structures for 1099 steps of smaller fragments without spin. Its barriers differed from our DFT code's by a mean 0.004 eV (0.6% of their mean size), and by at most 0.03."], "outcome": "The top is a saddle that was converged on DFT's forces, with a negative curvature along its mode. DFT relaxations from its two sides gave the structures before and after it. Those could stop at 0.05 eV/Å, so either may be a shelf and no true minimum.", "top_above_the_reactants_eV": {"rev-vdW-DF2": 0.77, "r²SCAN+rVV10": 0.76, "optB88-vdW": 0.8, "RPBE": 0.78, "range": "0.04 eV, 5% of their mean size (0.04 eV without RPBE)"}, "reaction_energy_eV": {"rev-vdW-DF2": -0.1, "r²SCAN+rVV10": -0.23, "optB88-vdW": -0.06, "RPBE": 0.09, "range": "0.32 eV, 267% of their mean size (0.17 eV without RPBE)", "signs": "differ, but only by RPBE's"}, "rates": {"about": "By transition-state theory, at kT/h over the highest in free energy of the top and the two sides, with no tunnelling, diffusion or count of equivalent paths. Where two fragments meet, a constant is per site, and is to be multiplied by both coverages. The adsorbate's atoms vibrate harmonically on a rigid slab, with imaginary modes and those under 50 cm⁻¹ raised to that, which understates the entropy of what is loosely bound.", "°C": [200, 300, 400], "forward": {"rev-vdW-DF2_zero_point_change_to_the_top_eV": -0.15, "rev-vdW-DF2_prefactor_over_the_top_at_300_°C_per_s": "1.3e+13", "log10_rate_constant_per_s": {"rev-vdW-DF2": [6.5, 7.8, 8.6], "r²SCAN+rVV10": [6.6, 7.8, 8.7], "optB88-vdW": [6.2, 7.4, 8.4], "RPBE": [6.4, 7.6, 8.5], "range": [0.4, 0.4, 0.3], "range_without_RPBE": [0.4, 0.4, 0.3]}}, "backward": {"rev-vdW-DF2_zero_point_change_to_the_top_eV": -0.04, "rev-vdW-DF2_prefactor_over_the_top_at_300_°C_per_s": "6.5e+13", "log10_rate_constant_per_s": {"rev-vdW-DF2": [5.0, 6.6, 7.7], "r²SCAN+rVV10": [3.6, 5.5, 6.8], "optB88-vdW": [5.0, 6.6, 7.8], "RPBE": [6.8, 8.1, 9.0], "range": [3.2, 2.6, 2.2], "range_without_RPBE": [1.4, 1.1, 1.0]}}}, "in_rev-vdW-DF2": {"apart": {"CH2C*": "C to 2 Al and 2 Ru; C to 1 Ru", "CHC*": "C to 1 Al and 2 Ru (×2)", "H*": "H to 2 Ru"}, "along_the_path": {"before": {"eV_against_the_top_on_the_structures_mesh": -0.81, "parting_C2–H3_Å": 1.09, "bonded": "C to 1 Al and 2 Ru; C to 1 Ru"}, "top": {"eV_against_the_top_on_the_structures_mesh": 0.0, "parting_C2–H3_Å": 1.54, "bonded": "C to 2 Ru; C to 1 Ru; H to 1 Ru"}, "after": {"eV_against_the_top_on_the_structures_mesh": -0.53, "parting_C2–H3_Å": 2.44, "bonded": "C to 2 Ru; C to 1 Ru; H to 2 Ru"}}, "at_the_top": {"bonds_to_the_slab_Å": {"C1–Ru(s)": [1.92, 2.16], "C2–Ru(s)": [2.15], "H3–Ru(s)": [1.66]}, "own_bonds_Å": {"C1–C2": 1.31, "C2–H4": 1.08}, "bader_charge_e": -0.67, "bader_charges_e": {"C1": -0.52, "C2": -0.24, "H3": -0.04, "H4": 0.12}, "work_function_eV": {"clean": 4.91, "with_it": 4.65}, "d_band_centre_of_the_bonded_atoms_when_clean_eV": -0.83, "largest_move_of_a_slab_atom_Å": 0.23, "wavenumbers_cm-1": "788i 69 240 322 361 435 497 526 996 1516 1891 3175", "structure_Å": "C1 0.00 0.00 1.49; C2 -0.62 -0.88 2.24; H3 -1.47 -2.03 1.67; H4 -0.77 -1.11 3.29; Ru(s) 0.77 1.08 0.09; Ru(s) -1.00 -1.42 0.19"}}, "run_times": ["a search for a fragment's poses with the learned potential PET-MAD (68 atoms): 129 s on 16 vCPUs (AMD EPYC).", "a search for a step's saddles with the learned potential PET-MAD (68 atoms): 201 s on 16 vCPUs (AMD EPYC).", "rev-vdW-DF2 search for a saddle and its ends in our DFT code, with the learned potential PET-MAD choosing the steps, 2 runs (68 atoms): 316 to 437 s each on 16 vCPUs (Intel Xeon).", "rev-vdW-DF2 relaxation of a slab in our DFT code (64 atoms): 22 s on 16 vCPUs (AMD EPYC).", "rev-vdW-DF2 single point on a slab in our DFT code, with a search for lower electronic states, 3 runs (64 to 68 atoms): 40 to 566 s each on 16 vCPUs (Intel Xeon).", "r²SCAN+rVV10 single point on a slab in our DFT code, with a search for lower electronic states, 2 runs (64 to 68 atoms): 60 to 93 s each on 16 vCPUs (AMD EPYC).", "optB88-vdW single point on a slab in our DFT code, with a search for lower electronic states, 2 runs (64 to 68 atoms): 61 to 107 s each on 16 vCPUs (Intel Xeon).", "RPBE single point on a slab in our DFT code, with a search for lower electronic states, 2 runs (64 to 68 atoms): 22 to 23 s each on 16 vCPUs (AMD EPYC, Intel Xeon).", "searches for saddles and their ends with a learned potential, and not DFT (68 atoms): 19 s on one shared H100.", "rev-vdW-DF2 force constants of an adsorbate by finite differences in our DFT code (68 atoms): 399 s on 16 vCPUs (Intel Xeon)."]}